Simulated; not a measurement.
{"formula": "KCu7CdO2(SeO3)2Cl9", "space_group": "P6_3/mmc", "property": "magnetic ordering temperature, exchange couplings and magnons", "method": {"name": "r²SCAN+U (U = 3 eV on Cu) fit to collinear orders' energies, with a classical Monte Carlo", "program": "The DFT code and UppASD 6.0.2", "known_error": "Our tests had too few crystals with such spins to give its error."}, "notes": ["These values belong to the calculated collinear order, which may well not be the real one, and another order would have others.", "The couplings are from the energies of collinear orders, with the relaxed crystal held. 16 runs were made, in cells of up to 112 atoms. The k-meshes have 8 to 18 points. The order's distortion, which is averaged out of the structure, is left out of these runs too. It lowers the calculated order, so the model can understate that order's stability and its ordering temperature.", "Without a U, this fit gave KCuF₃ five times its measured temperature, so with spins on Cu its temperatures may be far too high.", "The model leaves out anisotropy, which can hold a collinear order against a small gain.", "The Curie–Weiss temperature is much rougher than an ordering temperature, and can have the wrong sign where couplings compete.", "A coupling's neighbours are the number of such pairs that an atom of its first site has, on average.", "With the same couplings, quantum spins S would have mean-field and Curie–Weiss temperatures (S + 1)/S times as large as these classical ones.", "With a U the couplings and magnons may still be too strong. Classical spins order too low, which can hide that in the temperature.", "An element's sites are numbered as they come in the structure.", "The remaining notes are on the crystal's structure and ground state.", "In our tests on five chlorides and bromides, the gap in r²SCAN with a U was up to 1.5 eV too narrow.", "r²SCAN+U can choose the wrong magnetic order, or give one to a crystal that really has none."], "caution": "Some of these results are doubtful; see the notes after them.", "values": {"neel_temperature_K": null, "mean_field_temperature_K": null, "curie_weiss_temperature_K": -28, "model_keeps_the_order": false, "magnon_bandwidth_meV": null, "mean_spins_with_what_they_induce_μB": {"Cu1": 1.0, "Cu2": 1.0}, "chief_couplings": [{"pair": "Cu1–Cu2", "distance_Å": 3.07, "neighbours": 6, "spins": "half opposed", "J_meV": 2.4}, {"pair": "Cu2–Cu2", "distance_Å": 3.14, "neighbours": 2, "spins": "67% opposed", "J_meV": 1.55}, {"pair": "Cu2–Cu2", "distance_Å": 3.19, "neighbours": 1, "spins": "opposed", "J_meV": -6.39}, {"pair": "Cu2–Cu2", "distance_Å": 4.95, "neighbours": 1, "spins": "opposed", "J_meV": -5.26}, {"pair": "Cu2–Cu2", "distance_Å": 5.65, "neighbours": 2, "spins": "67% opposed", "J_meV": -2.29}]}, "structure": {"cell": {"a": 8.792, "c": 15.595}, "sites": [["K", "2b", 0, 0, 0.25], ["Cu", "2c", "1/3", "2/3", 0.25], ["Cu", "12k", 0.4525, 0.905, 0.0913], ["Cd", "2a", 0, 0, 0], ["O", "4f", "1/3", "2/3", 0.1267], ["O", "12k", 0.4311, 0.8622, 0.5456], ["Se", "4f", "1/3", "2/3", 0.5988], ["Cl", "6h", 0.4927, 0.9854, 0.25], ["Cl", "12k", 0.1395, 0.279, 0.0997]], "relaxed_in": "r²SCAN+U (U = 3 eV on Cu)", "starting_structure": "a measured one from the Crystallography Open Database"}, "ground_state": {"method": "r²SCAN+U", "program": "dft", "energy_above_hull_meV_per_atom": 5, "magnetic_order": "antiferromagnetic"}, "notes_on_the_results": {"notes": ["They are fitted to E = −Σ J e·e over pairs of unit vectors, so a positive J favours parallel spins. There are 7 couplings, out to 5.9 Å, which take in those of longer bonds. Of the couplings, 2 are too small to tell from none, and taken as none. The fit misses the energies by 0.31 meV per spin, where those energies span 13 meV per spin. So large a misfit could hide weak couplings that matter, so the results are rough.", "All of one atom's couplings add up to: Cu1 0.00, Cu2 +12.1 meV. In such a sum each counts as positive where it favours this order. In the model, parallel spins lie 8.8 meV per spin above this order, with the structure held.", "Cooled in UppASD, the model ends in a spiral or canted state, 0.80 meV per spin below this order. That gain is 13.3% of the cooled state's energy. In that state the Cu1–Cu2 pairs at 3.07 Å that are opposed in this order have a mean cosine of +0.19, and the Cu2–Cu2 pairs at 3.14 Å that are opposed in this order have a mean cosine of +0.54.", "In a classical Monte Carlo (UppASD) the cooled state orders at 11 K, against 53 K in mean field. Since that state isn't the collinear order that was calculated, neither of its temperatures is given as a value. Many other orders have almost the same energy, and the order in which the simulated sample began may only be frozen in, so the Monte Carlo's figure is an upper bound.", "The remaining notes are on the crystal's structure and ground state.", "In its magnetic order, a distortion strains the crystal by up to 0.3% and shifts atoms by up to 0.03 Å, which is averaged out in the structure that is given."]}, "run_times": {"this_property": ["r²SCAN+U single point, 16 runs (spin-polarised): from 38 s (56 atoms, 18 k-points) to 2.8 min (112 atoms, 8 k-points) on 16 vCPUs (Intel Xeon), summing to 21 min.", "UppASD, classical Heisenberg Monte Carlo temperature scan with the model's ground state (14 spins and 48 couplings per cell, supercells of some thousands of spins): 39 s on 16 vCPUs (Intel Xeon).", "Together these used 5.8 vCPU-hours."]}}